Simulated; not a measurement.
{"formula": "CaMgGe", "space_group": "P-62m", "property": "electronic permittivity and Born charges", "method": {"name": "HSE06 perturbation theory, with the ions held, on the structure from r²SCAN", "program": "dft", "known_error": "In our tests of HSE06 on 19 crystals without moments, the electronic permittivity was typically 2% from the measured one, and at worst 35% too low."}, "notes": ["The structure's stability wasn't tested in HSE06."], "caution": "Some of these results are doubtful; see the notes after them.", "structure": {"cell": {"a": 7.312, "c": 4.473}, "sites": [["Ca", "3f", 0.4225, 0, 0], ["Mg", "3g", 0.7481, 0, 0.5], ["Ge", "1a", 0, 0, 0], ["Ge", "2d", "1/3", "2/3", 0.5]], "relaxed_in": "r²SCAN", "starting_structure": "a calculated one from the Open Quantum Materials Database"}, "values": {"electronic_permittivity": null, "refractive_index": null, "principal_refractive_indices": null, "birefringence": null, "reflectance_below_the_gap": null, "electronic_polarisability_Å3_per_formula_unit": null, "electronic_permittivity_tensor": null, "born_charges_e": null}, "ground_state": {"method": "r²SCAN", "program": "dft", "energy_above_hull_meV_per_atom": 13, "magnetic_order": "none"}, "notes_on_the_results": {"notes": ["The numbers that follow are only as calculated, and are too unsure to count as results. In HSE06 the least direct gap is under our limit of 0.3 eV, below which the response to a field may not be converged.", "Electronic permittivity ε∞, with the ions held: 18.27 in the plane of a and b and 15.71 along c, with a mean of 17.42. Well below the gap and above the vibrations, the mean gives a refractive index of 4.173, and the birefringence is 0.311, with the lower index for a field along c.", "Born charges in e, as means over directions: Ca +1.93 (principal values +1.75, +1.84 and +2.19), Mg +1.76 (principal values +1.60, +1.68 and +1.99), Ge1 −3.79 (principal values −4.51, −3.44 and −3.44), Ge2 −3.63.", "Where the gap without exact exchange is narrow or closed, as it is here, HSE06's electronic permittivity can be far off.", "The remaining notes are on the crystal's structure and ground state.", "The crystal lies 13 meV per atom above another structure of this formula, one from the Materials Project in space group Pnma.", "In r²SCAN, a gap as narrow as this crystal's is often half the real one, or less."]}, "run_times": {"this_property": ["HSE06 single point (9 atoms, 45 k-points): 26 s on 16 vCPUs (Intel Xeon).", "HSE06 DFPT permittivity and Born charges with their ground state (9 atoms, 45 k-points, 1,400-point non-uniform k-mesh for the field's response in a reduced basis, 12-point k-mesh for the exact exchange in that response): 7.2 min on 32 vCPUs (AMD EPYC).", "Together these used 4.0 vCPU-hours."]}}